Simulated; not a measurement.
{"formula": "C2H12F5N6Sb", "space_group": "C2/m", "property": "Mössbauer parameters", "of": {"nucleus": "121Sb"}, "method": {"name": "r²SCAN+rVV10", "program": "dft", "known_error": "In our tests its isomer shifts missed 16 measured ones by 0.5 mm/s on average, and its quadrupole couplings missed 83 measured ones of various elements, three of them Sb's, by 10% in the median."}, "notes": ["The parameters are for atoms at rest. Velocities are for the γ ray of 37.13 keV. The coupling is eQVzz, for the ground level's tabulated quadrupole moment Q of −543 mb (Stone, IAEA, INDC(NDS)-0833, 2021).", "The isomer shift is against InSb, from the density at the nucleus by a straight line that is fitted to the measured shifts of 16 sites. In our tests that line put InSb itself at +0.47 mm/s, and not at zero. How well it ranks similar crystals hasn't been tested.", "Spin–orbit coupling is left out, which can move the gradients at and beside Sb. In our tests it moved some heavy elements' by next to nothing, and Bi's in Bi₂Se₃ by over half.", "The remaining notes are on the crystal's structure and ground state.", "In a crystal of molecules, the gap in r²SCAN+rVV10 was typically 35 to 45% narrower than by G₀W₀ in our tests."], "structure": {"cell": {"a": 15.875, "b": 8.418, "c": 9.466, "beta": 124.34}, "sites": [["Sb", "4i", 0.1542, 0, 0.1245], ["C", "4i", 0.1858, 0, 0.6452], ["C", "4i", 0.4905, 0, 0.1966], ["N", "4i", 0.2141, 0, 0.8078], ["N", "4i", 0.4209, 0, 0.7875], ["N", "8j", 0.0537, 0.3626, 0.8119], ["N", "8j", 0.171, 0.1372, 0.5647], ["H", "8j", 0.0177, 0.2615, 0.8068], ["H", "8j", 0.1127, 0.3947, 0.2226], ["H", "8j", 0.1219, 0.3586, 0.8257], ["H", "8j", 0.155, 0.1394, 0.4445], ["H", "8j", 0.1876, 0.2403, 0.6302], ["H", "8j", 0.2339, 0.1045, 0.872], ["F", "4i", 0.2627, 0, 0.3677], ["F", "8j", 0.1017, 0.1714, 0.2174], ["F", "8j", 0.2543, 0.1686, 0.1347]], "relaxed_in": "r²SCAN+rVV10", "starting_structure": "a measured one from the Crystallography Open Database"}, "values": {"sites": {"Sb": {"isomer_shift_mm_per_s": -4.78, "quadrupole_coupling_mm_per_s": 15.58, "Vzz_1e21_V_per_m2": -35.5, "asymmetry": 0.04, "Vzz_axis": "towards a neighbouring F"}}}, "ground_state": {"method": "r²SCAN+rVV10", "program": "dft", "energy_above_hull_meV_per_atom": 7, "magnetic_order": "none"}, "notes_on_the_results": {"notes": ["By Löwdin's projections, Sb's valence shell holds 1.74 s and 1.61 p electrons, of which the p orbital along the axis of Vzz holds 0.73 electrons, and the two across it 0.44 each on average. These counts move charge from anions to cations, so they compare only between sites with like neighbours, and to about 0.03 electron. In our tests such counts followed large changes of a gradient, but not always those of about 10%. In a few test crystals an s electron was worth about −19 mm/s of shift, and a p electron +1.", "The remaining notes are on the crystal's structure and ground state.", "Its volume ends 7% smaller than in the measured structure from which it began. The calculation leaves out thermal and zero-point expansion."]}, "run_times": {"this_property": ["r²SCAN+rVV10 single point with electric field gradients (52 atoms, 72 k-points): 22 s on 16 vCPUs (AMD EPYC).", "r²SCAN+rVV10 single point (52 atoms, 72 k-points): 25 s on 16 vCPUs (AMD EPYC).", "Together these used 13 vCPU-minutes."]}}